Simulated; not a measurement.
{"material": "amorphous SiO₂/largely crystalline HfO₂ with an oxide layer of 75% Mo and 25% Te", "family": "dipole layers between amorphous silica and largely crystalline hafnia", "design": {"dopant": "Te", "codopant": "Mo", "share": 75}, "added_cations_1e14_per_cm2": {"Mo": 5.44, "Te": 1.81}, "method": "Learned potentials made this structure. NEP89 quenched the two films, and PET-MAD relaxed them, and then, with every mass set to 25 u, melted the middle of the stack at 5000 K, held it at 3200 K for 4.5 ps, cooled it to 1400 K in 9 ps and then to 100 K, and relaxed it. r²SCAN at 500 eV (PAW, Γ point, dipole correction) then relaxed it for up to 12 steps, towards 0.12 eV/Å. Atoms tagged 0 stayed where the potentials put them, and those tagged 2 moved as one body. The undoped stacks' and crystalline oxides' values were calculated beforehand in the DFT code, with the same PAW files. A threshold shift is the vacuum step of a blank, which is the same stack with a layer of HfO₂, less this stack's.", "check_against_measurements": "This method missed its check: for six elements, differences between mean shifts were 0.32 V off, where 0.25 was allowed and predicting no change gives 0.44. That supports a large change's direction, and not its size. The other quantities are unchecked. No measured shift was compared for Mo. No measured shift was compared for Te.", "limits": "There is no silicon channel, gate metal or fixed charge, and the layer was put at the interface by hand. The potentials have no explicit long-range electrostatics. PET-MAD's energies favour large dipoles more than r²SCAN's do, so it probably exaggerates differences between layers. The slab's free faces can set its gap. The melt's height is fixed by an assumed volume for each oxide, which the added thickness mostly repeats.", "note": "This is one small glass. Its step scatters from glass to glass by 0.6 to 1.2 V, depending on the layer, so only the mean of many is a prediction. A state's shares are as the DFT code divides it among the atoms, and another division would give other shares.", "zero_of_the_shifts": "The blank only adds HfO₂ to HfO₂, which should shift nothing, yet its vacuum step lies 0.26 ± 0.05 V from that of the stack with no layer, for an unknown cause. So the zero of these shifts is unsure by about that much, and those from the blank were mostly more negative than the measured ones.", "threshold_shift_of_all_cells_V": {"mean": -0.479, "standard_error": 0.072, "cells": 123, "mean_from_the_stack_with_no_layer": -0.195}, "r2SCAN": {"vacuum_step_hafnia_less_silica_eV": -0.397, "slab_gap_eV": 1.687, "highest_filled_state_shares": {"Si": 0.0, "O": 0.95, "Hf": 0.05, "Mo": 0.0, "Te": 0.0}, "lowest_empty_state_shares": {"Si": 0.01, "O": 0.38, "Hf": 0.0, "Mo": 0.61, "Te": 0.0}, "threshold_shift_V": -1.469, "largest_force_left_eV_per_angstrom": 0.108, "dopants": {"Mo": {"effective_coordination_number": 4.03, "oxygen_bond_angstrom": 1.788, "share_of_its_oxygens_on_Si": 0.12, "share_of_its_oxygens_on_Hf": 0.42}, "Te": {"effective_coordination_number": 3.46, "oxygen_bond_angstrom": 1.942, "share_of_its_oxygens_on_Si": 0.43, "share_of_its_oxygens_on_Hf": 0.43}}, "Si_O_Si_bridges": 45, "oxygens_on_one_Si": 6, "O_O_bonds": 0}, "structure_from_the_learned_potentials": {"cell_angstrom": [10.5, 10.5, 31.0], "elements": "Si O O O O Si O Si O O O O O O O O Si O O O O Si Si O Si Si Si Si O O O O O O O O O Si O O O Si Si O O O Si O Si Si Si Si O O Si O O O O O O O Si Si O O Si Si O Si O O O O O O O Hf O O O O O O Hf Hf Hf Hf Hf Hf Hf O O Hf Hf Hf Hf Hf Hf Hf Hf Hf Hf O O O O O Hf O O O Hf O O Hf O O O O O O O O O O O O O Hf O O Hf O O O O O Hf O O O O O O O O O O O O O O O O Mo O O O O Mo Te Mo O O Te O Mo O Mo O Mo O O", "tags": "000001100110010111111111100010001000000110111110011101001001010011111110221112121112121112222121111112212212211121221112221222122211222211122112111111111111111111111111111111", "positions_angstrom": [[9.438, 1.567, 7.554], [3.667, 6.087, 7.714], [10.252, 8.343, 5.934], [7.912, 2.169, 7.707], [0.241, 3.894, 8.836], [9.129, 9.445, 11.996], [5.173, 2.598, 14.195], [0.986, 3.529, 7.462], [6.335, 0.138, 7.469], [6.25, 5.087, 11.609], [5.494, 9.88, 10.331], [3.45, 8.221, 9.237], [4.907, 9.695, 5.577], [1.214, 1.843, 11.124], [9.073, 8.654, 8.433], [2.986, 3.61, 11.567], [2.316, 5.072, 11.757], [5.836, 1.564, 11.884], [1.047, 5.374, 10.773], [1.757, 5.218, 13.26], [9.225, 9.598, 13.624], [5.167, 6.225, 11.202], [6.428, 2.104, 13.254], [8.592, 4.216, 17.27], [10.173, 4.972, 9.967], [6.342, 1.71, 7.824], [2.511, 9.424, 8.647], [1.383, 8.343, 6.137], [7.525, 9.603, 11.809], [2.467, 2.821, 7.585], [5.47, 8.047, 7.517], [5.261, 2.635, 7.008], [7.486, 3.307, 12.986], [9.355, 0.16, 6.774], [1.267, 4.969, 6.788], [10.402, 2.577, 6.698], [9.43, 6.233, 9.174], [3.481, 10.419, 5.989], [10.253, 1.352, 8.948], [1.616, 10.144, 9.773], [5.27, 6.317, 9.605], [2.72, 5.62, 6.467], [3.627, 2.13, 14.497], [8.976, 4.556, 11.085], [5.938, 1.842, 9.372], [5.598, 7.671, 11.858], [2.728, 2.023, 11.626], [7.583, 8.795, 6.189], [6.082, 9.27, 6.654], [5.253, 0.977, 10.526], [6.451, 8.752, 10.981], [8.885, 7.674, 9.683], [2.229, 6.995, 5.704], [9.902, 0.132, 11.26], [9.071, 9.065, 6.845], [2.196, 9.582, 5.419], [2.599, 3.344, 14.852], [1.453, 8.596, 7.743], [3.56, 4.339, 5.801], [7.291, 7.823, 9.952], [3.37, 10.364, 7.629], [9.568, 8.113, 11.124], [4.518, 7.212, 8.526], [3.714, 2.834, 6.488], [7.192, 0.86, 13.927], [6.74, 5.898, 18.759], [7.881, 9.999, 14.516], [7.744, 4.708, 12.187], [3.028, 1.468, 13.132], [0.486, 0.716, 10.229], [3.666, 1.242, 10.57], [3.457, 1.497, 5.558], [0.422, 9.833, 23.555], [3.926, 2.059, 23.763], [3.291, 3.95, 17.42], [5.557, 0.704, 21.321], [2.218, 0.751, 21.434], [7.425, 0.586, 25.144], [2.334, 4.692, 19.71], [7.421, 9.832, 23.556], [4.878, 3.92, 19.491], [9.204, 0.655, 21.699], [2.206, 3.671, 21.963], [5.673, 6.993, 25.574], [7.414, 4.558, 21.483], [3.924, 0.585, 25.142], [9.17, 1.994, 20.16], [7.421, 9.953, 21.396], [2.331, 7.552, 20.033], [2.173, 8.424, 24.039], [9.174, 3.177, 24.059], [9.172, 4.551, 25.528], [2.174, 1.736, 25.579], [9.449, 7.491, 20.272], [5.673, 8.423, 24.039], [0.552, 10.148, 21.424], [4.85, 5.177, 17.807], [5.916, 2.099, 19.836], [5.537, 7.456, 20.264], [3.97, 4.572, 21.31], [3.828, 10.16, 21.527], [7.422, 5.843, 25.154], [3.922, 5.844, 25.153], [5.669, 8.692, 21.933], [9.172, 6.992, 25.574], [5.672, 9.798, 25.506], [7.419, 8.343, 20.039], [2.171, 4.551, 25.528], [5.674, 3.175, 24.06], [8.253, 6.849, 15.82], [1.874, 1.98, 18.29], [6.418, 2.029, 17.62], [0.423, 5.842, 25.152], [5.927, 5.858, 21.366], [3.921, 4.583, 23.574], [0.424, 0.586, 25.142], [0.541, 8.736, 19.948], [0.801, 4.211, 16.774], [7.565, 3.326, 19.904], [0.422, 4.584, 23.573], [5.673, 4.551, 25.528], [7.424, 4.585, 23.573], [2.188, 9.984, 17.896], [0.423, 2.062, 23.764], [9.176, 9.796, 25.507], [2.172, 6.992, 25.572], [5.642, 3.306, 21.87], [3.923, 7.307, 23.757], [0.422, 7.306, 23.756], [9.173, 8.422, 24.039], [8.919, 5.79, 21.161], [9.271, 3.338, 21.898], [2.175, 3.175, 24.059], [9.174, 1.735, 25.581], [7.423, 7.306, 23.756], [7.425, 2.061, 23.765], [3.944, 8.912, 19.964], [4.858, 9.484, 17.195], [0.468, 4.554, 21.334], [5.676, 1.736, 25.581], [2.174, 9.798, 25.507], [2.171, 8.696, 21.906], [9.18, 8.655, 21.909], [3.918, 9.832, 23.554], [3.673, 6.216, 16.118], [9.268, 6.689, 18.329], [0.161, 0.709, 19.628], [3.668, 1.16, 15.801], [0.858, 6.334, 15.347], [8.047, 5.902, 13.299], [1.774, 7.251, 17.983], [7.517, 0.766, 19.836], [0.09, 3.543, 19.597], [9.216, 1.591, 17.952], [6.29, 5.42, 16.331], [0.349, 0.236, 17.71], [8.05, 10.469, 16.068], [2.506, 8.728, 15.567], [10.036, 9.287, 17.447], [4.319, 1.112, 18.87], [1.117, 4.495, 14.887], [7.952, 1.895, 16.581], [1.721, 3.681, 18.305], [4.281, 6.751, 18.752], [6.91, 8.681, 14.426], [6.787, 6.734, 14.609], [0.742, 6.432, 20.772], [2.219, 7.209, 16.271], [0.485, 0.962, 16.164], [3.759, 0.232, 17.433], [3.566, 6.491, 21.195], [8.007, 5.806, 17.447], [3.616, 6.032, 11.612], [10.217, 3.786, 14.332]]}, "structure_after_r2SCAN": {"cell_angstrom": [10.5, 10.5, 31.0], "elements": "Si O O O O Si O Si O O O O O O O O Si O O O O Si Si O Si Si Si Si O O O O O O O O O Si O O O Si Si O O O Si O Si Si Si Si O O Si O O O O O O O Si Si O O Si Si O Si O O O O O O O Hf O O O O O O Hf Hf Hf Hf Hf Hf Hf O O Hf Hf Hf Hf Hf Hf Hf Hf Hf Hf O O O O O Hf O O O Hf O O Hf O O O O O O O O O O O O O Hf O O Hf O O O O O Hf O O O O O O O O O O O O O O O O Mo O O O O Mo Te Mo O O Te O Mo O Mo O Mo O O", "tags": "000001100110010111111111100010001000000110111110011101001001010011111110221112121112121112222121111112212212211121221112221222122211222211122112111111111111111111111111111111", "positions_angstrom": [[9.438, 1.567, 7.554], [3.667, 6.087, 7.714], [10.252, 8.343, 5.934], [7.912, 2.169, 7.707], [0.241, 3.894, 8.836], [9.239, 9.422, 11.98], [5.459, 2.647, 14.052], [0.986, 3.529, 7.462], [6.335, 0.138, 7.469], [6.4, 5.094, 11.593], [5.65, 9.818, 10.297], [3.45, 8.221, 9.237], [4.907, 9.695, 5.577], [1.301, 1.77, 11.164], [9.073, 8.654, 8.433], [3.085, 3.554, 11.332], [2.415, 4.998, 11.634], [6.084, 1.378, 11.889], [1.168, 5.419, 10.661], [1.806, 4.976, 13.121], [9.491, 9.591, 13.572], [5.263, 6.194, 11.208], [6.705, 2.027, 13.208], [9.334, 4.292, 17.119], [10.246, 5.006, 9.94], [6.342, 1.71, 7.824], [2.511, 9.424, 8.647], [1.383, 8.343, 6.137], [7.619, 9.478, 11.914], [2.467, 2.821, 7.585], [5.47, 8.047, 7.517], [5.261, 2.635, 7.008], [7.726, 3.227, 12.847], [9.355, 0.16, 6.774], [1.267, 4.969, 6.788], [10.402, 2.577, 6.698], [9.43, 6.233, 9.174], [3.481, 10.419, 5.989], [10.253, 1.352, 8.948], [1.616, 10.142, 9.762], [5.296, 6.331, 9.604], [2.72, 5.62, 6.467], [3.958, 2.158, 14.448], [9.113, 4.542, 11.052], [5.948, 1.828, 9.375], [5.648, 7.638, 11.884], [2.837, 1.983, 11.606], [7.583, 8.795, 6.189], [6.082, 9.27, 6.654], [5.379, 0.899, 10.547], [6.54, 8.693, 11.035], [8.944, 7.675, 9.687], [2.229, 6.995, 5.704], [9.855, 0.162, 11.186], [9.071, 9.065, 6.845], [2.196, 9.582, 5.419], [3.033, 3.431, 14.848], [1.453, 8.596, 7.743], [3.56, 4.339, 5.801], [7.368, 7.754, 10.013], [3.37, 10.364, 7.629], [9.698, 8.12, 11.081], [4.518, 7.212, 8.526], [3.714, 2.834, 6.488], [7.481, 0.866, 14.012], [7.554, 6.046, 18.538], [8.228, 10.003, 14.568], [7.898, 4.681, 12.152], [3.2, 1.552, 13.137], [0.504, 0.726, 10.226], [3.786, 1.107, 10.638], [3.457, 1.497, 5.558], [1.426, 9.786, 23.424], [4.93, 2.012, 23.632], [4.134, 3.895, 17.238], [6.517, 0.664, 21.197], [3.181, 0.71, 21.287], [8.428, 0.54, 25.012], [3.298, 4.647, 19.566], [8.424, 9.786, 23.425], [5.807, 3.915, 19.351], [10.17, 0.614, 21.577], [3.19, 3.65, 21.831], [6.676, 6.947, 25.443], [8.403, 4.531, 21.371], [4.928, 0.538, 25.011], [10.105, 1.969, 20.054], [8.388, 9.91, 21.262], [3.31, 7.524, 19.897], [3.177, 8.377, 23.908], [10.177, 3.13, 23.928], [10.175, 4.504, 25.397], [3.178, 1.69, 25.448], [10.429, 7.462, 20.134], [6.677, 8.377, 23.908], [1.523, 10.108, 21.298], [5.633, 5.143, 17.694], [6.86, 2.087, 19.734], [6.486, 7.431, 20.113], [4.955, 4.555, 21.202], [4.797, 10.122, 21.403], [8.426, 5.796, 25.022], [4.926, 5.797, 25.022], [6.653, 8.644, 21.789], [10.176, 6.946, 25.443], [6.675, 9.751, 25.375], [8.397, 8.321, 19.908], [3.175, 4.504, 25.397], [6.678, 3.129, 23.929], [8.807, 6.915, 15.663], [2.758, 1.931, 18.114], [7.291, 2.096, 17.548], [1.426, 5.796, 25.021], [6.92, 5.82, 21.184], [4.925, 4.537, 23.443], [1.428, 0.54, 25.011], [1.508, 8.71, 19.809], [1.547, 4.309, 16.834], [8.517, 3.313, 19.784], [1.426, 4.538, 23.442], [6.676, 4.505, 25.396], [8.427, 4.539, 23.442], [3.002, 9.939, 17.799], [1.427, 2.015, 23.632], [10.18, 9.749, 25.376], [3.176, 6.946, 25.441], [6.629, 3.273, 21.722], [4.927, 7.26, 23.626], [1.426, 7.26, 23.624], [10.177, 8.376, 23.908], [9.911, 5.743, 20.994], [10.248, 3.302, 21.776], [3.179, 3.129, 23.928], [10.178, 1.689, 25.45], [8.426, 7.26, 23.625], [8.429, 2.014, 23.634], [4.916, 8.903, 19.818], [5.621, 9.623, 16.957], [1.439, 4.533, 21.234], [6.68, 1.689, 25.45], [3.178, 9.752, 25.376], [3.156, 8.657, 21.764], [10.174, 8.603, 21.77], [4.922, 9.785, 23.423], [4.418, 6.227, 15.986], [10.167, 6.694, 18.158], [1.082, 0.683, 19.484], [4.169, 1.184, 15.723], [1.483, 6.345, 15.273], [8.288, 5.818, 13.272], [2.602, 7.239, 17.865], [8.461, 0.749, 19.718], [1.051, 3.485, 19.507], [10.097, 1.611, 17.814], [7.001, 5.327, 16.157], [1.167, 0.196, 17.583], [8.69, 10.512, 16.045], [3.186, 8.689, 15.424], [10.784, 9.281, 17.349], [5.202, 1.13, 18.776], [1.511, 4.489, 14.912], [8.787, 1.924, 16.487], [2.601, 3.642, 18.211], [5.104, 6.733, 18.636], [7.256, 8.709, 14.611], [7.165, 6.705, 14.659], [1.725, 6.394, 20.628], [2.94, 7.177, 16.141], [1.306, 0.895, 16.024], [4.511, 0.314, 17.357], [4.556, 6.467, 21.074], [8.851, 5.916, 17.286], [3.721, 5.956, 11.629], [10.542, 3.724, 14.651]]}, "run_times": ["melt and quench of 2 cells with the learned potential PET-MAD, 64 runs (174 atoms): 2,649 to 7,517 s each on 4 vCPUs (AMD EPYC, Intel Xeon).", "r²SCAN relaxation, 128 runs (174 atoms): 119 to 996 s each on 16 vCPUs (AMD EPYC, Intel Xeon).", "HSE06 single point, 4 runs (174 atoms): 611 to 1,104 s each on 16 vCPUs (AMD EPYC, Intel Xeon)."]}